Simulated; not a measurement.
{"formula": "Ba2SiSe5", "space_group": "Cm", "property": "second-order optical susceptibility", "method": {"name": "r²SCAN perturbation theory to third order, for the electrons at low frequency with the ions held, on the structure from r²SCAN+rVV10", "program": "The DFT code, with our own scripts for the figures over directions", "known_error": "In our tests on CdTe, ZnGeP₂, GaAs and ZnO, whose gaps in r²SCAN are under 1.5 eV, the largest entries were 1.2, 1.2, 1.35 and 3.2 times those measured with infrared light (ZnO's by Zu et al., arXiv:2304.14532), and a smaller entry was far rougher."}, "notes": ["The response has local fields but no excitons, and keeps r²SCAN's own gap, which is about 1.2 eV on its k-mesh, though a mesh can miss the band edges.", "d is half of χ⁽²⁾, in Voigt's notation with x along a, y along b and z normal to both. Symmetry, and Kleinman's at low frequency, gives the entries that aren't listed, and all change sign in the inverted crystal.", "A powder's d is Kurtz and Perry's root mean square over orientations, which ignores phase matching. The largest d is a size, without its sign.", "The remaining notes are on the crystal's structure and ground state.", "The gap in r²SCAN+rVV10 is typically 20 to 30% too narrow, by our tests."], "structure": {"cell": {"a": 8.641, "b": 10.476, "c": 7.072, "beta": 130.83}, "sites": [["Ba", "4b", 0, 0.2386, 0], ["Si", "2a", 0.1304, 0, 0.6521], ["Se", "2a", 0.3118, 0, 0.0674], ["Se", "2a", 0.3474, 0, 0.5579], ["Se", "2a", 0.6891, 0, 0.9431], ["Se", "4b", 0.4771, 0.3085, 0.5077]], "relaxed_in": "r²SCAN+rVV10", "starting_structure": "a calculated one from the Alexandria database"}, "values": {"powder_d_pm_per_V": 24.2, "largest_d_with_pump_and_harmonic_polarised_alike_pm_per_V": 41.8, "light_polarised_for_that_d": "at θ = 7° from z and φ = 0° from x", "d_pm_per_V": {"d33": 40.3, "d12": -22.6, "d11": -17.4, "d31": -9.6, "d13": 8.0, "d32": -1.43}, "refractive_indices_for_light_polarised": {"at θ = 69° from z and φ = 180° from x": 2.313, "along b": 2.38, "at θ = 21° from z and φ = 0° from x": 2.42}, "miller_ratio_pm_per_V": 0.245}, "ground_state": {"method": "r²SCAN+rVV10", "program": "dft", "energy_above_hull_meV_per_atom": 88, "magnetic_order": "none"}, "notes_on_the_results": {"notes": ["Miller's ratio is the powder's d over the cube of the mean linear susceptibility. The run bounds its own numerical error at 0.20 pm/V in an entry of d."]}, "run_times": {"this_property": ["r²SCAN DFPT Raman tensors and χ⁽²⁾ with their ground state (8 atoms, 4×4×4 k-mesh, 5×5×5 k-mesh for the density and further k-points of its own for the field's response): 7.0 min on 16 vCPUs (Intel Xeon)."]}}